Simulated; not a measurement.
{"formula": "V2O5", "space_group": "P-1", "property": "Bader charges", "method": {"name": "r²SCAN, with Bader's analysis of the density", "program": "our DFT code", "known_error": "In our tests on over 100 crystals, our DFT code's and VASP's mean charges of an element differed by 0.01 e in the median, and by about 0.3 e at most, in perchlorates, where our DFT code's match a calculation with all the electrons."}, "notes": ["Sites are numbered by element in the order of the structure's list, and are given only where an element's atoms differ by 0.05 e or more.", "A Bader charge is not an oxidation state: in a salt it's usually smaller, and in an alloy it also counts how the atoms share the space.", "Our own script averages the atoms' charges, and gives any maximum of the density on a bond between two like atoms of a non-metal or metalloid to those atoms.", "The remaining notes are on the crystal's structure and ground state.", "A crystal with this formula and space group has been made, but this one began from another, predicted structure, and needn't have the same arrangement of atoms.", "In our tests on thirteen oxides of pentavalent V, the gap in r²SCAN was from 13% narrower than the measured one to 30% wider, and more often wider."], "caution": "The crystal's structure or ground state is in some doubt; see the notes after the results.", "values": {"mean_charges_e": {"V": 2.3, "O": -0.92}, "charges_of_unlike_sites_e": {"O1": -1.08, "O2": -0.89, "O3": -0.91, "O4": -0.84, "O5": -0.89}, "mean_basin_volumes_Å3": {"V": 6.8, "O": 14.9}}, "structure": {"cell": {"a": 5.143, "b": 5.467, "c": 6.927, "alpha": 101.28, "beta": 93.96, "gamma": 89.91}, "sites": [["V", "2i", -0.0011, 0.4672, 0.3023], ["V", "2i", 0.2831, 0.1378, 0.0237], ["O", "2i", 0.0463, 0.8349, 0.8626], ["O", "2i", 0.1124, 0.3063, 0.7997], ["O", "2i", 0.2173, 0.5778, 0.522], ["O", "2i", 0.3458, 0.413, 0.1658], ["O", "2i", 0.4568, 0.9364, 0.1495]], "relaxed_in": "r²SCAN", "starting_structure": "a calculated one from the Open Quantum Materials Database"}, "ground_state": {"method": "r²SCAN", "program": "our DFT code", "energy_above_hull_meV_per_atom": 100, "magnetic_order": "none"}, "notes_on_the_results": {"notes": ["The basins leave out 8% of the cell, where the density is under 0.001 electrons per bohr³.", "The remaining notes are on the crystal's structure and ground state.", "The crystal lies 100 meV per atom above another structure of this formula, one from our own calculations in space group P4/n.", "Another structure of this formula, a measured one (COD 2020756) in space group Pmmn, lies 88 meV per atom below the crystal."]}, "run_times": {"this_property": ["Our DFT code, r²SCAN single point with Bader charges (14 atoms, 196 k-points): 12 s on 16 vCPUs (AMD EPYC)."]}}